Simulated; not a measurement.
{"formula": "FeTiO3", "space_group": "P1", "property": "the thermal expansion, the Grüneisen parameter, and the volume and bulk modulus when warm", "method": {"name": "quasi-harmonic phonons, starting from the crystal as relaxed in r²SCAN+U (U = 2.5 eV on Fe and 1.4 eV on Ti)", "program": "The DFT code; the learned potential PET-OMat", "settings": {"functional": "r2SCAN+U", "axes": false}, "run_in": "r²SCAN+U", "by_quantity": ["bulk modulus: r²SCAN+U, Reuss's bound at 300 K", "Grüneisen parameter: r²SCAN+U, quasi-harmonic to first order, at 300 K", "heat capacity: r²SCAN+U, quasi-harmonic to first order, at constant pressure, with the electrons' part, if any, at 300 K", "linear thermal expansion: r²SCAN+U, quasi-harmonic to first order, at 300 K; a mean over directions", "mean linear thermal expansion: r²SCAN+U, quasi-harmonic to first order; a mean over directions"], "in_general": "Phonons at a few wavevectors are calculated with the crystal pulled and pushed, after relaxing it in the chosen functional. Grüneisen's relation gives the expansion, at the volume of 0 K. Further anharmonicity and magnetic disorder are left out. For 50 simple crystals at 300 K, PBEsol and r²SCAN were typically 5–10% off measurement, and one time in ten a quarter off (Adachi, 2009; Corruccini and Gniewek, 1961; others). The DFT code gives the forces and stresses. Our own scripts take the compliance and the phonons by finite differences, and sum over the modes. Learned potentials, on structures that they relaxed, usually guide the choice of wavevectors and swelling.", "caveats": ["Learned potentials only chose its wavevectors and screened its stability.", "This first-order formula was chosen here over the full quasi-harmonic one because it matched measured expansions better, and this crystal may have been among those compared."]}, "values": {"mean_linear_thermal_expansion_at_300_K_by_r²SCAN+U_in_10⁻⁶/K": 7.8, "mean_linear_thermal_expansion_from_300_to_1000_K_by_r²SCAN+U_in_10⁻⁶/K": 9.2, "mean_Grüneisen_parameter_at_300_K_by_r²SCAN+U": 1.39, "thermal_pressure_coefficient_at_300_K_by_r²SCAN+U_in_MPa/K": 4.15, "Reuss_bulk_modulus_at_300_K_by_r²SCAN+U_in_GPa": "173.9 (and 181.8 at 0 K without vibrations)", "heat_capacity_at_constant_pressure_at_300_K_by_r²SCAN+U_in_J/(K·mol_of_atoms)": 19.4, "volume_at_300_K_with_vibrations_by_r²SCAN+U_in_Å³_per_atom": "10.74 (and 10.62 without them)", "mean_linear_thermal_expansion_at_300_K_in_the_full_quasi-harmonic_approximation_by_r²SCAN+U_in_10⁻⁶/K": 8.1, "share_of_the_positive_part_of_the_expansion_at_300_K_that_modes_with_a_negative_Grüneisen_parameter_cancel_by_r²SCAN+U_in_%": 0}, "structure": {"cell": {"a": 5.078, "b": 5.108, "c": 5.515, "alpha": 116.76, "beta": 90.01, "gamma": 119.75}, "sites": [["Fe", "1a", 0, 0, 0], ["Fe", "1a", 0.2949, 0.5789, 0.8706], ["Ti", "1a", 0.501, 0.9979, 0.497], ["Ti", "1a", 0.7912, 0.5811, 0.374], ["O", "1a", 0.0818, 0.7764, 0.1919], ["O", "1a", 0.2027, 0.8017, 0.6663], ["O", "1a", 0.426, 0.5145, 0.2059], ["O", "1a", 0.585, 0.4562, 0.6677], ["O", "1a", 0.6946, 0.1242, 0.2058], ["O", "1a", 0.8633, 0.0686, 0.6753]], "relaxed_in": "r²SCAN+U (U = 2.5 eV on Fe and 1.4 eV on Ti)", "starting_structure": "a measured one from the Crystallography Open Database"}, "notes_on_the_results": {"notes": ["Thermal expansion, quasi-harmonic to first order, in the DFT code with r²SCAN+U. The phonons are frozen waves at 2 special wavevectors, in supercells of up to 40 atoms, with the crystal pulled and pushed by up to 0.8%. As a check, a set that samples the zone more coarsely (one special wavevector, in a supercell of 20 atoms) gives a mean coefficient of 7.9 × 10⁻⁶/K and a mean Grüneisen parameter of 1.41. Both sets were chosen by the learned potential PET-OMat, which gives 11.4 × 10⁻⁶/K for the mean coefficient, on a structure that the potential relaxed and DFT didn't.", "At 300 K the mean linear coefficient is 7.8 × 10⁻⁶/K. The mean coefficient is 2.9 at 100 K, 6.2 at 200 K, 8.6 at 400 K, 9.0 at 500 K, 9.4 at 700 K, 9.7 at 1000 K and 9.8 at 1300 K, and averages 9.2 from 300 to 1000 K. The modes and the stiffness are kept as at 0 K, so a real crystal's coefficient usually rises further when hot.", "At 300 K the coefficient is the mean Grüneisen parameter, 1.39, times the heat capacity, 2.98 J/(K cm³), over three times the bulk modulus, 176.7 GPa by Reuss's bound, all at the volume that zero-point motion gives at 0 K. The first two multiply to the thermal pressure coefficient, by which the pressure rises at fixed volume: 4.15 MPa/K. The full quasi-harmonic approximation, which lets the crystal soften as it swells and here, as a simplification, takes each frequency as a straight line in the strain, gives 8.1 × 10⁻⁶/K, and in insulators tends to overshoot.", "The lowest third of the modes, at 177 cm⁻¹ on average and with 52% of their kinetic energy on Fe, have a Grüneisen parameter of 1.43, and add 3.3 × 10⁻⁶/K to the mean coefficient. For the middle third (338 cm⁻¹, 73% on O) those are 1.47 and 2.9, and for the highest (565 cm⁻¹, 85% on O) 1.21 and 1.7. In the coarser set of wavevectors the parameters differ from these by up to 0.06, and the frequencies by up to 2%. No mode at these wavevectors has a negative Grüneisen parameter.", "Zero-point motion changes the static crystal's volume by +0.72%, and warming to 300 K by a further +0.39%, which makes 10.74 Å³ per atom. That takes the bulk modulus from the static crystal's 181.8 GPa to 173.9. The heat capacity at 300 K is 19.2 J/(K·mol of atoms) at constant volume, and 19.4 at constant pressure.", "The calculated modes' frequencies follow, in cm⁻¹ at the volume of 0 K, with each one's Grüneisen parameter under an even pressure in brackets. At q = (1/4, 1/4, −1/2), which stands for 50.0% of the zone: 115 (1.67), 121 (1.37), 145 (1.84), 152 (1.01), 163 (1.39), 166 (1.25), 201 (1.10), 219 (1.42), 229 (1.36), 252 (1.31), 275 (1.94), 291 (1.41), 299 (1.85), 317 (1.68), 322 (1.32), 345 (1.50), 360 (1.37), 368 (1.21), 403 (1.28), 412 (1.43), 439 (1.28), 455 (1.41), 469 (1.47), 480 (1.51), 546 (1.31), 563 (1.23), 634 (1.03), 650 (1.08), 692 (0.77), 715 (0.76). At q = (1/4, −1/4, 1/2), which stands for 50.0% of the zone: 113 (1.05), 119 (1.69), 132 (1.87), 157 (1.07), 164 (1.32), 189 (1.17), 198 (1.37), 213 (1.72), 229 (1.84), 254 (1.88), 271 (1.57), 285 (1.18), 295 (1.66), 309 (1.69), 326 (1.09), 350 (1.46), 362 (1.36), 368 (1.29), 383 (1.64), 416 (1.31), 439 (1.35), 455 (1.45), 484 (1.09), 526 (1.30), 560 (1.40), 575 (1.30), 578 (1.16), 618 (1.04), 686 (0.79), 731 (0.70). Here q is in the reciprocal axes of the conventional cell.", "In DFT the crystal is stable at the wavevectors that were calculated, near the volume that zero-point motion gives it, and hasn't been tested elsewhere. It is stable throughout the zone in the learned potential PET-OMat, on a structure that the potential relaxed and DFT didn't. Left out are defects, melting and other changes of phase, and any anharmonicity beyond the modes' shift with strain. The spins keep their order at 0 K, so what its loss does to the volume, which makes Invar and other magnets shrink, is left out too."]}, "run_times": {"this_calculation": ["The learned potential PET-OMat, relaxation, and quasi-harmonic phonons in supercells (10-atom unit cell): 41 s on 4 vCPUs (Intel Xeon).", "r²SCAN+U single point, 252 runs (spin-polarised): from 35 s (20 atoms, 108 k-points) to 8.0 min (40 atoms, 72 k-points) on 16 vCPUs, summing to 12 h.", "Together these used 188 vCPU-hours."]}}